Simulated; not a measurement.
{"formula": "RhPd2Pt", "space_group": "P6_3/mmc", "property": "optical response and colour of a metal", "method": {"name": "r²SCAN", "program": "dft", "known_error": "In our tests on 21 metals, its reflectance near 633 nm missed the measured one by 4 percentage points in the median, but by 19 to 28 in copper, TiN and AuAl₂, and in an earlier test by 38 in VN."}, "notes": ["The spectrum is that of independent particles, without local fields or spin–orbit coupling. The free electrons' damping isn't calculated, but taken as 0.1 eV. The transitions between bands are smeared by 0.1 eV, and their lifetimes, which would smooth peaks and dips, are left out.", "A reflectance is a flat surface's at normal incidence, and the colour is that of its mirror reflection in daylight. They and ε are means over polarisations. The film is free-standing and has that mean ε, and the sunlight is AM1.5G. The sphere is far smaller than the wavelength, and a value for a range is a mean over photon energy.", "These are the figures of the magnetic order that is given, and can change much with that order. The plasma energy and colour can be far off if the moments are false.", "The lowest plasmon is taken as the first energy at which ε₁ rises through zero with an ε₂ under 2, or under 5 if that zero is sharp.", "The remaining notes are on the crystal's structure and ground state.", "The magnetic orders were compared without spin–orbit coupling, which is strong on Rh, and can change which is lowest.", "r²SCAN can give a metal moments that are too large, or that the real one lacks, and can choose the wrong order."], "caution": "The crystal's structure or ground state is in some doubt; see the notes after the results.", "values": {"unscreened_plasma_energy_of_free_electrons_eV": 6.1, "least_unscreened_plasma_energy_over_polarisations_eV": 3.83, "polarisation_of_plasmon_and_onset": "across c", "lowest_plasmon_eV": null, "interband_onset_eV": null, "reflectance_percent": {"450 nm": 70, "550 nm": 73, "633 nm": 77, "650 nm": 77}, "permittivity_at_633_nm": {"ε1": -22, "ε2": 22}, "interband_ε2": {"0.5 eV": 201, "0.75 eV": 119, "1 eV": 67, "1.25 eV": 41, "1.5 eV": 31, "2 eV": 21, "3 eV": 12, "5 eV": 4.3}, "plasmonic_quality_−ε1/ε2_at_633_nm": 1.0, "colour_CIELAB": {"L*": 89, "a*": 1, "b*": 3, "C*": 3}, "sunlight_absorbed_by_an_opaque_piece_percent": 21, "daylight_through_a_10_nm_film_percent": 18, "width_of_hyperbolic_range_eV": 0.0, "absorption_of_a_small_sphere_in_water_um2_per_um3": {"400 to 700 nm": 11, "700 to 1350 nm": 1.9}, "mean_interband_ε2_from_800_to_2500_nm": 82}, "structure": {"cell": {"a": 2.743, "c": 18.197}, "sites": [["Rh", "2a", 0, 0, 0], ["Pd", "4f", "1/3", "2/3", 0.6213], ["Pt", "2c", "1/3", "2/3", 0.25]], "relaxed_in": "r²SCAN", "starting_structure": "a calculated one from the Alexandria database"}, "ground_state": {"method": "r²SCAN", "program": "dft", "energy_above_hull_meV_per_atom": 47, "magnetic_order": "antiferromagnetic", "kind_of_order_is_decided_in_this_method": false}, "notes_on_the_results": {"notes": ["The free electrons' plasma energy is 6.10 eV (7.0 across c and 3.8 along c). The plasmon is given for light polarised across c, where the crystal conducts best. That polarisation's ε₁ first rises through zero at 7.82 eV, but with an ε₂ of 2.4 that is too damped to count as a plasmon. With such a loss a zero counts only if its width is under a fifth of its energy, and this one's width is 4.56 eV. That polarisation has no plasmon up to 24 eV.", "For light polarised across c, the ε₂ of the transitions between bands is already over 1 at 0.3 eV, the lowest energy that is looked at, so no onset is given.", "The absorption of a small sphere of it in water has no strong, clear peak between 0.5 and 5 eV, but rises to 123 μm² per μm³ by 5 eV. The sphere's plasmon needs ε₁ near −3.5 and a small ε₂.", "From 7.56 eV to 7.81 eV, ε₁ is negative for one polarisation and positive for another, and that is the widest of several such stretches. But to count as hyperbolic it has to be larger in size than ε₂ in both, and no such range is 0.05 eV wide. Within that stretch it comes nearest at 7.65 eV, where ε is −0.15 + 2.4i across c and 0.13 + 2.0i along c.", "The remaining notes are on the crystal's structure and ground state.", "The magnetic order is undecided, since the lowest states are too close to rank with confidence."]}, "run_times": {"this_property": ["r²SCAN single point with independent-particle optics (8 atoms, 972 k-points, 154 bands, k·p interpolation between the k-points, spin-polarised): 85 s on 16 vCPUs (AMD EPYC)."]}}